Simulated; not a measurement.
{"formula": "Y3Pt4Al7", "space_group": "C2/m", "property": "orbital make-up of the electronic states", "method": {"name": "r²SCAN, with Löwdin's projections of the states", "program": "our DFT code", "known_error": "In our tests on 61 crystals, our DFT code and VASP agreed within 0.05 eV on a centre and 1 point on a share nine times in ten, but another choice of orbitals often changes a share by 10 to 60% of itself, and typically moves a centre by 0.1 eV, or by 0.3 for an early metal's d and 0.7 for a metal's p."}, "notes": ["Our DFT code projects the states on free atoms' orbitals, made orthogonal by Löwdin's method, and our own script averages over energy, so counts and shares are approximate.", "A shell's centre is the mean energy of the middle 80% of its filled states, over all its element's atoms, and its marks are the means around their 10% and 90% points. Its count includes its share of the bonds, so a formally empty shell has one too.", "Energies are from the Fermi level, and states are counted down to −12 eV, or −17 for Y 4d and Al 3p. A shell may have gaps between its marks, so its centre is a mean and needn't be a level. Weight in a distant band can pull a mark far out, and the centre too.", "Densities of states are of both spins, and are converged to about 5%, except beside narrow peaks and in dips. Those at the Fermi level are averaged over about 0.1 eV, so beside a steep edge they take in its tail.", "The rest of the states lies in shells that aren't named, such as most elements' outer s, or in no orbital, as between the atoms. Most metals' empty p shells aren't projected on, so their neighbours' counts and shares take in part of that weight.", "The d shell of Y is wide enough to take in part of the neighbours' states, so its weight in the filled states and at the Fermi level can be too high.", "These states are calculated without spin–orbit coupling, which would split Pt 5d."], "values": {"filled_shells": {"Y 4d": {"electrons_per_atom": 2.1, "centre_eV": -2.66, "lower_mark_eV": -6.4, "upper_mark_eV": -0.3}, "Pt 5d": {"electrons_per_atom": 9.0, "centre_eV": -4.02, "lower_mark_eV": -5.4, "upper_mark_eV": -2.4}, "Al 3p": {"electrons_per_atom": 2.2, "centre_eV": -3.44, "lower_mark_eV": -7.3, "upper_mark_eV": -0.5}}, "states_at_the_fermi_level_per_eV_per_atom": 0.44, "mean_states_per_eV_per_atom_in_ranges_from_the_fermi_level": {"−1.5 to 0 eV": 0.48, "−0.3 to 0 eV": 0.51, "0 to 0.3 eV": 0.4, "0 to 1.5 eV": 0.38}, "shares_at_the_fermi_level_percent": {"Al 3p": 40, "Y 4d": 33, "Pt 5d": 13, "the rest": 14}, "states_at_the_fermi_level_per_eV_per_atom_of_its_element": {"Y 4d": 0.68, "Pt 5d": 0.2, "Al 3p": 0.35}}, "structure": {"cell": {"a": 15.645, "b": 4.239, "c": 9.457, "beta": 125.55}, "sites": [["Y", "2a", 0, 0, 0], ["Y", "4i", 0.307, 0, 0.3036], ["Pt", "4i", 0.1171, 0, 0.8401], ["Pt", "4i", 0.3393, 0, 0.7189], ["Al", "2c", 0, 0, 0.5], ["Al", "4i", 0.1543, 0, 0.4215], ["Al", "4i", 0.318, 0, 0.9737], ["Al", "4i", 0.496, 0, 0.7068]], "relaxed_in": "r²SCAN", "starting_structure": "a calculated one from the Alexandria database"}, "ground_state": {"method": "r²SCAN", "program": "our DFT code", "energy_above_hull_meV_per_atom": 23, "magnetic_order": "none"}, "notes_on_the_results": {"notes": ["Within 1.5 eV of the Fermi level the density of states, per eV and atom and averaged over about 0.1 eV, is highest (0.53) at −0.25 eV. Within 1.5 eV of the Fermi level it is lowest (0.34) at the upper end of that range."]}, "run_times": {"this_property": ["Our DFT code, r²SCAN single point with density of states (14 atoms, 9×9×9 k-mesh, 17×17×17 k-mesh for the density of states): 2.2 min on 16 vCPUs (AMD EPYC)."]}}